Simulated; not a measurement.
{"formula": "TlCdI3", "space_group": "Pnma", "property": "electric field gradients and quadrupole couplings", "method": {"name": "r²SCAN+rVV10", "program": "dft", "known_error": "In our tests on 74 crystals, 83 quadrupole couplings of various elements lay typically 10% from the measured ones, and within 25% four times in five, though small ones can be far off."}, "notes": ["The gradients are for atoms at rest. Vzz is the tensor's principal value of largest size. A coupling is the size of eQVzz/h, for the isotope's tabulated quadrupole moment Q (Stone, IAEA, INDC(NDS)-0833, 2021). A site's number counts its element's sites in the structure's order.", "Spin–orbit coupling is left out, which can move the gradients at and beside Tl and I. In our tests it moved some heavy elements' by next to nothing, and Bi's in Bi₂Se₃ by over half.", "We haven't compared a gradient at Tl with measurement, so the known error doesn't cover it.", "The remaining notes are on the crystal's structure and ground state.", "Without spin–orbit coupling, the gap in r²SCAN+rVV10 of a halide of Tl or Pb is typically about 10% too narrow.", "With spin–orbit coupling a gap in r²SCAN+rVV10 is usually too narrow, so it needn't be nearer the real one than the gap without."], "caution": "Some of these results are doubtful; see the notes after them.", "values": {"sites": {"Tl": {"Vzz_1e21_V_per_m2": -1.19, "asymmetry": 0.09}, "Cd": {"Vzz_1e21_V_per_m2": -2.62, "asymmetry": 0.63}, "I1": {"Vzz_1e21_V_per_m2": 17.5, "asymmetry": 0.98, "isotope": "127I", "quadrupole_coupling_size_MHz": 291, "highest_NQR_line_MHz": 77.3}, "I2": {"Vzz_1e21_V_per_m2": -22.9, "asymmetry": 0.4, "Vzz_axis": "at 81° to its shortest bond (to Cd)", "isotope": "127I", "quadrupole_coupling_size_MHz": 381, "highest_NQR_line_MHz": 111}, "I3": {"Vzz_1e21_V_per_m2": -7.24, "asymmetry": 0.16, "Vzz_axis": "at 82° to its shortest bond (to Cd)", "isotope": "127I", "quadrupole_coupling_size_MHz": 120, "highest_NQR_line_MHz": 35.9}}}, "structure": {"cell": {"a": 10.08, "b": 4.394, "c": 16.24}, "sites": [["Tl", "4c", 0.0596, 0.25, 0.176], ["Cd", "4c", 0.333, 0.25, 0.9444], ["I", "4c", 0.2087, 0.25, 0.7846], ["I", "4c", 0.3377, 0.25, 0.5106], ["I", "4c", 0.477, 0.25, 0.1078]], "relaxed_in": "r²SCAN+rVV10", "starting_structure": "a calculated one from the Materials Project"}, "ground_state": {"method": "r²SCAN+rVV10", "program": "dft", "energy_above_hull_meV_per_atom": 2, "magnetic_order": "none"}, "notes_on_the_results": {"notes": ["By Löwdin's projections, I1's p orbital along the axis of Vzz holds 1.78 electrons, and the two across it 1.80 each on average; I2's p orbital along the axis of Vzz holds 1.88 electrons, and the two across it 1.79 each on average; I3's p orbital along the axis of Vzz holds 1.86 electrons, and the two across it 1.82 each on average. These counts move charge from anions to cations, so they compare only between sites with like neighbours, and to about 0.03 electron. In our tests an imbalance of under 0.2 electron followed the gradient poorly.", "Where the asymmetry is near 1, Vzz's sign and axis say little.", "The remaining notes are on the crystal's structure and ground state.", "Learned potentials relaxed some other structures of this formula and put them higher, and DFT didn't calculate them, so one may still be lower.", "The ground state's band edges weren't searched for again with spin–orbit coupling, so its gap with that may be too wide."]}, "run_times": {"this_property": ["r²SCAN+rVV10 single point with electric field gradients (20 atoms, 60 k-points): 19 s on 16 vCPUs (AMD EPYC).", "r²SCAN+rVV10 single point (20 atoms, 60 k-points): 30 s on 16 vCPUs (AMD EPYC).", "Together these used 13 vCPU-minutes."]}}